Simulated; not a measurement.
{"property": "XPS core-level shifts at a defect", "host": "zircon, ZrSiO₄", "formula": "ZrSiO4", "space_group": "I4_1/amd", "defect": "La on a site of Zr next to an interstitial H", "symbol": "La_Zr–H_i(0)", "charge": 0, "series": ["Core-level shifts of the host's atoms around a guest on a site of Zr next to an interstitial H in zircon, ZrSiO₄"], "method": "Every value is calculated by DFT, and not measured, in the plane-wave PAW program VASP 6.6.1. The cell has 180 sites, on a lattice from r²SCAN in our DFT code, with one mean-value k-point, a cutoff of 410 eV and the PAW files H, La, O, Si_GW and Zr_sv. The start is the lowest state of this charge in an earlier search of many sites, shapes and spins, in r²SCAN and HSE06. Its relaxation is in the meta-GGA r²SCAN, as a closed shell. That state's bonds, charges and core levels are used to choose at most three atoms, within 5.5 Å of the defect. On that structure, r²SCAN, the screened hybrid HSE06 and the GGA PBEsol give each one's binding energy as the difference of two total energies (ΔSCF), without and with a whole core hole. Its electron leaves the cell, the valence electrons relax, and the atoms and the other core electrons are held. The hole has no spin, and there is no spin–orbit coupling. Such an energy holds a constant of the PAW file, so only its shift is given, from a reference in the same supercell. Our own code aligns each cell with the perfect one by its far atoms' core levels, and takes out the potential of a charged defect's images, as Kumagai and Oba's point charges (Phys. Rev. B 89, 195205) in the crystal's calculated static permittivity. Bader charges are from critic2, with the smooth valence density summed in the whole density's basins, so they can differ from all-electron ones. The warm-ups start from neutral atoms' density, which in a charged cell draws a harmless warning from VASP's mixer (BRMIX).", "definitions": "A positive shift is to a higher binding energy. It's that between two peaks of one sample, with one Fermi level, in the limit of few defects. A defect that moves the Fermi level also moves all the peaks together, which isn't counted. A charged defect's own potential is counted, with no screening by free carriers or by a nearby defect of the other sign. The initial-state part is from the Kohn–Sham core level in the ground state, and the screening part is the rest, which is negative where the electrons screen the hole better than at the reference. The final state is the one that an SCF with a closed shell reached, and there are no satellites, widths or intensities. Few atoms lie beside a dilute defect, so a shift doesn't show that its peak could be seen. A small v is a vacancy.", "lab_check": "This method missed its lab check, whose mark was a mean miss of 25%. On 36 shifts of a host's atom with one or two known bonds changed, r²SCAN's mean miss was 0.63 eV, or 56% of the measured shifts' mean size (59% in HSE06 and 52% in PBEsol). Of the 34 that were measured at 0.3 eV or more, it gave 33 the right sign and 1 almost no shift, but it gave the smaller shift of Si–H in silicon the wrong sign. All are lines of O, C, Si, Ge or As, so no metal's line was checked, and none was measured at a lone defect in a bulk crystal. They are of the same bond at a surface, at an interface or in a film, where its strain, screening and charge differ. Our shift was too large in 13 of the 14 where our defect was charged (mostly O–H), and too small in 15 of the 22 where it was neutral. On 6 shifts between two forms of a guest, mostly in heavily doped or implanted samples, r²SCAN's mean miss was 2.55 eV (89%), with every sign right. Most of that miss is from two shifts in SiO₂ between forms of opposite charge, which it made about 2.5 times too large.", "known_error": "In our tests in r²SCAN, a cell about twice as large moved 35 shifts at 16 charged defects by a mean 0.02 eV (1.5% of their mean size) and at most 0.08, and 12 shifts at 6 neutral ones by a mean 0.04 eV (6%) and at most 0.15, at a deep defect in silicon. A cutoff of 600 eV with harder PAW files for the light elements moved 20 shifts by a mean 0.01 eV (0.7%). Like atoms' core levels in the perfect cells differ by up to 0.04 eV, and mostly by under 0.01, so a shift of under 0.1 eV means little. Searching 61 defects again, with three times the random moves, found a lower state at 7 of their 183 stable charges (4%).", "notes": ["H has no core level.", "La's own line isn't given, as charge that falls into its 4f shell splits that line.", "In our tests on a few gas molecules, the frozen core of this PAW file for Si made Si 2p shifts about 10% larger than all-electron ΔSCF's in PySCF with bonds to F or Cl, and about 20% with bonds to O."], "lines": [{"line": "O 1s", "atom": "O3", "which": "an O that is bonded to H, and is on or near a site of its own, 1.0 Å from the nearest part of the defect", "neighbours_in_r²SCAN": "1 H at 0.99 Å, 1 Si at 1.70 Å, 1 Zr at 2.37 Å and 1 La at 2.59 Å", "Bader_charge_in_r²SCAN_e": -1.49, "against": "the line of O in the perfect crystal", "shift_eV": {"r²SCAN": 2.37, "HSE06": 2.39, "PBEsol": 2.19}, "agreement_between_methods": "The three methods agree on the sign. They span 0.20 eV, or 9% of their mean size.", "parts_in_r²SCAN_eV": {"initial_state": 1.77, "screening": 0.6}, "alignment_and_images_included_in_r²SCAN_eV": 0.08, "reference_sites_in_r²SCAN": [{"neighbours": "1 Si at 1.62 Å and 2 Zr at 2.13 to 2.28 Å", "Bader_charge_e": -1.48}]}, {"line": "O 1s", "atom": "O6", "which": "of the O at and around the defect, the one with the largest negative initial-state shift, which is on or near a site of its own, 2.3 Å from the nearest part of the defect", "neighbours_in_r²SCAN": "1 Si at 1.60 Å, 1 Zr at 2.17 Å and 1 La at 2.30 Å", "Bader_charge_in_r²SCAN_e": -1.49, "against": "the line of O in the perfect crystal", "shift_eV": {"r²SCAN": -0.39, "HSE06": -0.4, "PBEsol": -0.37}, "agreement_between_methods": "The three methods agree on the sign. They span 0.03 eV, or 8% of their mean size.", "parts_in_r²SCAN_eV": {"initial_state": -0.48, "screening": 0.09}, "alignment_and_images_included_in_r²SCAN_eV": 0.08, "reference_sites_in_r²SCAN": [{"neighbours": "1 Si at 1.62 Å and 2 Zr at 2.13 to 2.28 Å", "Bader_charge_e": -1.48}]}, {"line": "Si 2p", "atom": "Si5", "which": "of the Si at and around the defect, the one with the largest initial-state shift, which is on or near a site of its own, 2.2 Å from the nearest part of the defect", "neighbours_in_r²SCAN": "4 O at 1.58 to 1.70 Å", "Bader_charge_in_r²SCAN_e": 3.18, "against": "the line of Si in the perfect crystal", "shift_eV": {"r²SCAN": 0.45, "HSE06": 0.46, "PBEsol": 0.41}, "agreement_between_methods": "The three methods agree on the sign. They span 0.05 eV, or 11% of their mean size.", "parts_in_r²SCAN_eV": {"initial_state": 0.38, "screening": 0.07}, "alignment_and_images_included_in_r²SCAN_eV": 0.08, "reference_sites_in_r²SCAN": [{"neighbours": "4 O at 1.62 Å", "Bader_charge_e": 3.19}]}], "structure_in_r²SCAN": {"shape": "One La lies on an 8-fold site of Zr, with 8 O at 2.30 to 2.59 Å. One H lies between the sites, with 1 O at 0.99 Å. Those two atoms are 3.01 Å apart.", "largest_force_eV_per_Å": 0.03, "triplet_above_the_closed_shell_at_this_structure_and_k_point_eV": 5.31, "nearest_and_most_shifted_atoms": {"columns": "atom, x, y and z (Å from the defect's middle), Bader charge (e), and initial-state shift (eV; O 1s and Si 2p) from its own site in the perfect crystal, or for one of the defect's own atoms from its reference", "rows": ["La1 -0.697 -0.665 -1.158 +2.23 –", "H2 0.697 0.665 1.159 +0.68 –", "O3 0.571 -0.316 1.069 -1.49 +1.77", "O4 0.552 2.532 1.445 -1.50 +0.34", "Si5 -0.814 -0.632 2.005 +3.18 +0.38", "O6 -2.972 -0.651 -1.502 -1.49 -0.48", "O7 -0.637 -2.929 -0.715 -1.50 -0.44", "O8 -0.694 1.615 -0.738 -1.50 -0.41", "O9 2.724 0.571 2.303 -1.49 +0.05", "O10 1.632 -0.673 -1.442 -1.49 -0.35", "O11 -0.795 0.587 3.049 -1.49 +0.16", "O12 2.666 1.425 -0.031 -1.49 +0.13", "O13 -0.665 -1.955 -3.220 -1.50 -0.32", "O14 -0.669 0.632 -3.219 -1.50 -0.32", "O15 -1.991 -0.697 0.947 -1.51 -0.05", "Si16 -0.680 2.761 0.383 +3.18 -0.09"]}, "primitive_cell_Å": ["3.3114 3.3114 2.9940", "-3.3114 -3.3114 2.9940", "3.3114 -3.3114 -2.9940"], "supercell_matrix": [[-3, -2, -2], [2, 0, -1], [0, -1, 2]], "nearest_image_Å": 13.8}, "run_times": ["r²SCAN relaxation in VASP, with core levels and a triplet's single point (181 atoms): 2,358 s on 16 vCPUs (AMD EPYC).", "r²SCAN relaxation of the perfect cell in VASP, with core levels (180 atoms): 726 s on 16 vCPUs (AMD EPYC).", "r²SCAN single point in VASP, and its Bader charges in critic2, 2 runs (180 to 181 atoms): 317 to 497 s each on 16 vCPUs (Intel Xeon).", "r²SCAN single points without a core hole and with each, in VASP, from a semilocal warm-up, 3 runs (180 to 181 atoms): 454 to 1,529 s each on 16 vCPUs (AMD EPYC, Intel Xeon).", "HSE06 single point without a core hole, in VASP, from a semilocal warm-up, 2 runs (180 to 181 atoms): 1,585 to 2,227 s each on 16 vCPUs (AMD EPYC).", "HSE06 single point with a core hole, in VASP, from a semilocal warm-up, 5 runs (180 to 181 atoms): 1,510 to 2,714 s each on 16 vCPUs (AMD EPYC).", "PBEsol single points without a core hole and with each, in VASP, from a semilocal warm-up, 3 runs (180 to 181 atoms): 409 to 715 s each on 16 vCPUs (AMD EPYC).", "PBEsol single point without a core hole, in VASP, from a semilocal warm-up (180 atoms): 254 s on 16 vCPUs (AMD EPYC)."]}